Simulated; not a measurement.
{"formula": "La2NiIrB2N2", "space_group": "P-4m2", "property": "Mössbauer parameters", "of": {"nucleus": "193Ir"}, "method": {"name": "r²SCAN", "program": "dft", "known_error": "These runs use's own PAW data, which differ from the ground state's."}, "notes": ["Spin–orbit coupling is left out, which can move the gradients at and beside Ir. In our tests it moved some heavy elements' by next to nothing, and Bi's in Bi₂Se₃ by over half."], "structure": {"cell": {"a": 3.752, "c": 7.679}, "sites": [["La", "2g", 0, 0.5, 0.3293], ["Ni", "1a", 0, 0, 0], ["Ir", "1b", 0.5, 0.5, 0], ["B", "2g", 0, 0.5, 0.8538], ["N", "2g", 0, 0.5, 0.6612]], "relaxed_in": "r²SCAN", "starting_structure": "a calculated one from the Open Quantum Materials Database"}, "values": {"sites": {"Ir": {"isomer_shift_mm_per_s": 1.06, "quadrupole_splitting_mm_per_s": 5.54, "Vzz_1e21_V_per_m2": 35.9, "asymmetry": 0, "Vzz_axis": "along c"}}}, "ground_state": {"method": "r²SCAN", "program": "dft", "energy_above_hull_meV_per_atom": 0, "magnetic_order": "none"}, "notes_on_the_results": {"notes": ["The parameters are for atoms at rest. Velocities are for the γ ray of 73 keV. The splitting has the sign of eQVzz, for the ground level's tabulated quadrupole moment Q of +751 mb (Stone, IAEA, INDC(NDS)-0833, 2021).", "By Löwdin's projections in the DFT code, Ir's d orbitals hold 7.88 electrons, and dxy + dx²−y² − (dxz + dyz)/2 − dz² is −0.21, with z along the axis of Vzz. These counts move charge from anions to cations, so they compare only between sites with like neighbours, and to about 0.03 electron. A positive imbalance makes Vzz more positive, but uneven p orbitals, which aren't counted, often outweigh it.", "The isomer shift is against Ir metal, from the density at the nucleus by a straight line that is fitted to the measured shifts of 7 sites. So few sites make the known error itself unsure, and five of them are complex ions, which we calculated in salts of our own choice."]}, "run_times": {"this_property": ["r²SCAN single point with electric field gradients (8 atoms, 3,584 k-points): 60 s on 4 vCPUs (Intel Xeon).", "r²SCAN single point with electric field gradients on a coarser k-mesh as a check (8 atoms, 1,690 k-points): 29 s on 4 vCPUs (Intel Xeon).", "r²SCAN single point (8 atoms, 784 k-points): 23 s on 4 vCPUs (AMD EPYC).", "Together these used 7.5 vCPU-minutes."]}}